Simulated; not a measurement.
{"formula": "HgGa4Sb4Te", "space_group": "R3m", "property": "spontaneous polarisation and its reversal", "method": {"name": "r²SCAN+rVV10, with a search for a non-polar structure from which the Berry phase could be followed, at 0 K", "program": "The DFT code, with our own scripts for that search", "known_error": "The error of these figures isn't known, since our tests against measurement counted no such run."}, "notes": ["The search can miss a real ferroelectric, as in our tests it did NaNO₂, which reverses by turning its groups.", "The values leave out spin–orbit coupling.", "The remaining notes are on the crystal's structure and ground state.", "Without spin–orbit coupling, a narrow gap in r²SCAN+rVV10 of a compound of Sb, Te, Hg or Tl can be too wide as well as too narrow.", "With spin–orbit coupling a gap in r²SCAN+rVV10 is usually too narrow, so it needn't be nearer the real one than the gap without."], "caution": "Some of these results are doubtful; see the notes after them.", "structure": {"cell": {"a": 4.352, "c": 54.059}, "sites": [["Hg", "3a", 0, 0, 0], ["Ga", "3a", 0, 0, 0.196], ["Ga", "3a", 0, 0, 0.3993], ["Ga", "3a", 0, 0, 0.594], ["Ga", "3a", 0, 0, 0.7976], ["Sb", "3a", 0, 0, 0.0502], ["Sb", "3a", 0, 0, 0.245], ["Sb", "3a", 0, 0, 0.4483], ["Sb", "3a", 0, 0, 0.8466], ["Te", "3a", 0, 0, 0.6425]], "relaxed_in": "r²SCAN+rVV10", "starting_structure": "a calculated one, made by putting other elements into a structure from the Materials Project or the Crystallography Open Database and relaxing it with the learned potential PET-OMat"}, "values": {"spontaneous_polarisation_μC_per_cm2": null, "switching_barrier_upper_bound_meV_per_atom": null, "polar_well_depth_upper_bound_meV_per_atom": null, "ideal_switching_field_upper_bound_MV_per_cm": null}, "ground_state": {"method": "r²SCAN+rVV10", "program": "dft", "energy_above_hull_meV_per_atom": 15, "magnetic_order": "none"}, "notes_on_the_results": {"notes": ["This run failed a check, so its figures are only in these notes, as calculated, and aren't given as values. The non-polar structure that was found is so distant that, without a firm path to it, it says little of the polar well.", "No polarisation or barrier is given. The reference is a non-polar structure halfway to the reversed crystal, but it has no gap, or one under 0.15 eV, in r²SCAN+rVV10 (whose gaps are usually too narrow). Each atom is taken straight to a nearby place of its kind in the reversed copy, so routes on which a group turns far, and most on which layers slide, aren't tried.", "Relaxed with its symmetry held, the reference has space group C2/m, and came out 229 meV per atom above the crystal.", "With its own axes and origin, it has a = 6.225 Å, b = 5.685 Å, c = 13.77 Å and beta = 95.75°, with Hg at 2a (0, 0, 0), Ga at 4i (0.1451, 0, 0.5811), Ga at 4i (0.4252, 0, 0.7888), Sb at 4i (0.0207, 0, 0.2204), Sb at 4i (0.3683, 0, 0.3944) and Te at 2b (0, 0.5, 0).", "The search found only far references, which take a large shear, or a shift of over 1.2 Å for some atom or 0.56 Å as a root mean square. A real crystal may well not switch by so long a route."]}, "run_times": {"this_property": ["r²SCAN+rVV10 relaxation, 3 runs (10 atoms): from 29 s (64 k-points, 17 steps) to 42 s (192 k-points, 17 steps) on 16 vCPUs (AMD EPYC), summing to 1.7 min.", "r²SCAN+rVV10 single point (10 atoms, 392 k-points): 16 s on 16 vCPUs (AMD EPYC).", "Together these used 31 vCPU-minutes."]}}